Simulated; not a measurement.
{"formula": "Sr3ZnTa2O9", "space_group": "P-3m1", "property": "infrared spectrum", "method": {"name": "r²SCAN, from the harmonic vibrations at Γ and the Born charges", "program": "dft", "known_error": "In our tests of r²SCAN on 200 measured infrared and Raman lines of 41 crystals, half of the frequencies were within 1.6% and nine in ten within 7%, soft ones worst, but no intensity was compared with a measurement."}, "notes": ["By symmetry, the optical modes are 4A1g + 5Eg, seen in Raman spectra alone; 7A2u + 9Eu, seen in infrared spectra alone; and 2A1u + A2g, seen in neither.", "The lines are at their harmonic, transverse frequencies, and a negative one is imaginary. Stability away from Γ wasn't calculated. Intensities are areas, averaged over directions and for a mole of the formula as it's written. A relative one has the largest as 100, and is null where symmetry forbids the line. Brackets give the direction of the field that is absorbed. Only the main shares of the kinetic energy are given. A line with no motion named may still stretch bonds.", "The values leave out spin–orbit coupling.", "The remaining notes are on the crystal's structure and ground state.", "In a wide-gap oxide of Ti, V, Nb, Ta, Mo or W, the gap in r²SCAN is typically 0 to 15% below the measured edge of absorption, by our tests.", "With spin–orbit coupling a gap in r²SCAN is usually too narrow, so it needn't be nearer the real one than the gap without."], "caution": "Some of these results are doubtful; see the notes after them.", "structure": {"cell": {"a": 5.667, "c": 6.979}, "sites": [["Sr", "1a", 0, 0, 0], ["Sr", "2d", "1/3", "2/3", 0.3399], ["Zn", "1b", 0, 0, 0.5], ["Ta", "2d", "1/3", "2/3", 0.8228], ["O", "3e", 0.5, 0, 0], ["O", "6i", 0.1699, 0.8301, 0.6738]], "relaxed_in": "r²SCAN", "starting_structure": "a calculated one from the Materials Project"}, "values": {"infrared_active_lines": 16, "strongest_line_cm-1": null, "as_calculated_for_the_unstable_structure": {"strongest_line_cm-1": 585, "its_intensity_km_per_mol": 2637, "total_intensity_km_per_mol": 16238, "highest_polar_longitudinal_frequency_cm-1": 875, "lines": [{"frequency_cm-1": -70, "symmetry": "A1u", "relative_intensity": null, "raman_active": false, "kinetic_energy": "O 100%"}, {"frequency_cm-1": -54, "symmetry": "A2g", "relative_intensity": null, "raman_active": false, "kinetic_energy": "O 100%"}, {"frequency_cm-1": -39, "symmetry": "Eu (⊥ c)", "relative_intensity": 1, "raman_active": false, "kinetic_energy": "O 98%"}, {"frequency_cm-1": 66, "symmetry": "Eg", "relative_intensity": null, "raman_active": true, "kinetic_energy": "O 74%, Ta 25%"}, {"frequency_cm-1": 82, "symmetry": "Eu (⊥ c)", "relative_intensity": 72, "raman_active": false, "kinetic_energy": "Sr 65%, O 25%"}, {"frequency_cm-1": 83, "symmetry": "A2u (∥ c)", "relative_intensity": 5, "raman_active": false, "kinetic_energy": "Sr 82%"}, {"frequency_cm-1": 91, "symmetry": "Eg", "relative_intensity": null, "raman_active": true, "kinetic_energy": "Sr 94%"}, {"frequency_cm-1": 95, "symmetry": "A2u (∥ c)", "relative_intensity": 33, "raman_active": false, "kinetic_energy": "Sr 73%, O 22%"}, {"frequency_cm-1": 98, "symmetry": "A1g", "relative_intensity": null, "raman_active": true, "kinetic_energy": "Sr 89%"}, {"frequency_cm-1": 108, "symmetry": "Eu (⊥ c)", "relative_intensity": 22, "raman_active": false, "kinetic_energy": "Sr 90%"}, {"frequency_cm-1": 183, "symmetry": "Eu (⊥ c)", "relative_intensity": 93, "raman_active": false, "kinetic_energy": "O 50%, Zn 36%"}, {"frequency_cm-1": 199, "symmetry": "A2u (∥ c)", "relative_intensity": 38, "raman_active": false, "kinetic_energy": "Zn 74%, O 21%"}, {"frequency_cm-1": 203, "symmetry": "A1u", "relative_intensity": null, "raman_active": false, "kinetic_energy": "O 100%"}, {"frequency_cm-1": 204, "symmetry": "Eu (⊥ c)", "relative_intensity": 10, "raman_active": false, "kinetic_energy": "O 71%, Zn 28%"}, {"frequency_cm-1": 220, "symmetry": "A1g", "relative_intensity": null, "raman_active": true, "kinetic_energy": "Ta 80%"}, {"frequency_cm-1": 232, "symmetry": "Eu (⊥ c)", "relative_intensity": 65, "raman_active": false, "kinetic_energy": "Ta 36%, O 35%, Zn 25%"}, {"frequency_cm-1": 235, "symmetry": "Eg", "relative_intensity": null, "raman_active": true, "kinetic_energy": "Ta 66%, O 31%"}, {"frequency_cm-1": 264, "symmetry": "A2u (∥ c)", "relative_intensity": 41, "raman_active": false, "kinetic_energy": "O 41%, Ta 38%"}, {"frequency_cm-1": 369, "symmetry": "Eg", "relative_intensity": null, "raman_active": true, "kinetic_energy": "O 94%"}, {"frequency_cm-1": 405, "symmetry": "Eu (⊥ c)", "relative_intensity": 0, "raman_active": false, "kinetic_energy": "O 99%"}, {"frequency_cm-1": 417, "symmetry": "A1g", "relative_intensity": null, "raman_active": true, "kinetic_energy": "O 91%"}, {"frequency_cm-1": 424, "symmetry": "A2u (∥ c)", "relative_intensity": 0, "raman_active": false, "kinetic_energy": "O 98%"}, {"frequency_cm-1": 585, "symmetry": "Eu (⊥ c)", "relative_intensity": 100, "raman_active": false, "kinetic_energy": "O 100%", "motion": "stretches Ta–O"}, {"frequency_cm-1": 614, "symmetry": "Eg", "relative_intensity": null, "raman_active": true, "kinetic_energy": "O 96%", "motion": "stretches Ta–O"}, {"frequency_cm-1": 632, "symmetry": "A2u (∥ c)", "relative_intensity": 79, "raman_active": false, "kinetic_energy": "O 97%", "motion": "stretches Ta–O"}, {"frequency_cm-1": 681, "symmetry": "Eu (⊥ c)", "relative_intensity": 57, "raman_active": false, "kinetic_energy": "O 98%", "motion": "stretches Ta–O"}, {"frequency_cm-1": 854, "symmetry": "A1g", "relative_intensity": null, "raman_active": true, "kinetic_energy": "O 97%", "motion": "stretches Ta–O"}, {"frequency_cm-1": 875, "symmetry": "A2u (∥ c)", "relative_intensity": 0, "raman_active": false, "kinetic_energy": "O 100%", "motion": "stretches Ta–O"}]}}, "ground_state": {"method": "r²SCAN", "program": "dft", "energy_above_hull_meV_per_atom": 0, "magnetic_order": "none"}, "notes_on_the_results": {"notes": ["The second strongest line, at 183 cm⁻¹, is 93% as strong as the strongest, so a small error could make them change places. No line or strength counts as a value, since the structure is unstable.", "The Born charges, as means over directions and each element's atoms, are 2.56 for Sr, 2.90 for Zn, 6.54 for Ta and −2.63 for O.", "An imaginary frequency means that in r²SCAN the crystal would distort along that vibration. Moving the atoms along the vibration at 70i cm⁻¹ would lower the space group to P321."]}, "run_times": {"this_property": ["r²SCAN DFPT Γ-point phonons, permittivity and Born charges with their ground state (15 atoms, 4×4×4 k-mesh, 4×4×4 k-mesh for the density and further k-points of its own for the field's response): 27 s on 16 vCPUs (AMD EPYC)."]}}